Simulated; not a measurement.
{"material": "P4/mmm CuAu(110) on P6₃/mmc K₃Sb(0001)", "family": "metals on semiconductors and insulators", "design": {"substrate": "K3Sb", "film": "CuAu", "fit": 1}, "method": "One abrupt interface between two stoichiometric slabs in vacuum, at 0 K, with the film strained to the substrate. Indices are on the axes of each space group's standard setting. Each crystal was relaxed beforehand in r²SCAN+rVV10 in VASP. The learned potential PET-MAD ranked its faces and endings, and with D3 chose the arrangement, and but for magnetic metals and some other magnets set the film's thinning and inner displacements and each slab's far face, which DFT holds as they are. r²SCAN+rVV10 in our DFT code (PAW, 480 eV, dipole correction) relaxed up to 6 Å on each side of the interface, and the same atoms of each slab alone, for up to three pairs of endings. The values are those of the pair with the highest work of separation less the cost of its two cuts, which is the potential's less what the bare slabs gain in DFT. Band edges are those of the unstrained bulk crystals in HSE06, plus any spin–orbit shift from r²SCAN in VASP, lined up by the atoms' potentials in each slab's middle, and followed to the interface along any field there.", "check_against_measurements": {"summary": "The barriers were compared with published measurements on 249 pairs, whatever face was measured and with a pair's two barriers related by its measured gap, and were 0.45 eV off for electrons and 0.53 for holes (root mean square), with the largest misses on wide gaps. Their differences between two substrates under one metal beat predicting none, though for electrons only narrowly without the gaps of over 5 eV, but those between two metals on one substrate didn't: they were 0.44 eV off against 0.38, though 70% of those measured at 0.2 eV or more had the right sign. The works were compared with those of 62 pairs, mostly from liquid drops on ceramics or glass and then raised by 28% (the median by which the solid metals' calculated surface energies exceed their liquids' measured surface tensions), and were 0.76 J/m² too high on average, most of all on nitrides, SiC and diamond, and their differences were worse than predicting none (1.04 against 0.54 J/m²). The dipole is unchecked. Where two metals' barriers were calculated to differ by 0.65 eV or more, the measured difference was typically a third of that, so a ranking of metals is the calculation's, and may not hold in real contacts. The 25 electron barriers that were calculated at 0.6 eV or less, with 1.5 eV or more for holes, were 0.5 eV too low on average. About a fifth of the library was added after this comparison: most of its magnets, ordered alloys and semimetals, every crystal of over 24 atoms, and those with Pr, Nd or a noble gas. Eleven electron barriers with those metals, seven of them Cr's, were then 0.77 eV off, or 0.43 without Cr on BN, which was 2.2 eV too low. Three more were stopped unfinished.", "properties": {"electron barrier": {"bar": "missed, with an error in a change of substrate of 0.63 eV, against a bar of 0.40 and 1.31 for predicting no change", "least_change_taken_as_resolved": "0.65 eV"}, "hole barrier": {"bar": "missed, with an error in a change of substrate of 0.80 eV, against a bar of 0.40 and 1.71 for predicting no change", "least_change_taken_as_resolved": "0.8 eV"}}, "failed": {"a barrier's change between two metals on one substrate": "an error of 0.44 eV, against a bar of 0.40 and 0.38 for predicting no change", "work of separation": "an error in a change of 1.04 J/m², against a bar of 0.45 and 0.54 for predicting no change"}}, "warnings": ["Nothing tests how far the two crystals would react in time, or whether this interface could be grown. Other faces, endings or oxygen contents can give very different values."], "caution": "Some of these results are doubtful; see the notes after them.", "substrate": {"formula": "K3Sb", "space_group": "P6_3/mmc", "face": "(0001)", "cells_in_the_ending": 1, "outer_planes_before_relaxing": "K, KSb at 1.8 Å", "on_the_relaxed_bare_face": "each element's outermost atom lies at a depth of 0.0 Å for K and 1.8 Å for Sb", "hse06_gap_eV": 0.87, "r2scan_rvv10_gap_without_spin_orbit_coupling_eV": 0.79, "spin_orbit_coupling_included": true, "bare_ionisation_energy_eV": 2.54, "bare_electron_affinity_eV": 1.67}, "film": {"formula": "CuAu", "space_group": "P4/mmm", "face": "(110)", "cells_in_the_ending": 1, "outer_planes_before_relaxing": "CuAu, CuAu at 2.0 Å", "on_the_relaxed_bare_face": "each element's outermost atom lies at a depth of 0.0 Å for Au and 0.1 Å for Cu", "note": "The lattice lengths are the unstrained crystal's, and the bare levels the strained film's.", "bare_work_function_eV": 5.01}, "fit": "9 cells of CuAu(110) on 4 of K₃Sb(0001), with [001] along [1-100], in 126.0 Å² and 188 atoms; the film is strained by +1.6% and −1.9% in the plane and +0.0% along its normal", "values": {"electron_barrier_eV": -0.03, "hole_barrier_eV": 0.9, "work_of_separation_J_per_m2": 0.87, "shortest_distance_across_A": 2.64, "interface_dipole_eV": 3.37}, "standard_errors": {"electron_barrier_eV": 0.2, "hole_barrier_eV": 0.2, "interface_dipole_eV": 0.2}, "definitions": {"electron_barrier_eV": "The substrate's conduction edge less the Fermi level.", "hole_barrier_eV": "The Fermi level less the substrate's valence edge.", "work_of_separation_J_per_m2": "The energy to part the interface into two relaxed slabs, with the film still strained.", "shortest_distance_across_A": "The shortest distance between an atom of the substrate and one of the film.", "interface_dipole_eV": "How far joining raises the film's levels against the substrate's, from where a common vacuum level puts them.", "standard_errors": "Rough allowances for tied endings, a field in a slab, charge in r²SCAN's bands or a semimetal's gap on the k-mesh. They aren't statistical, and leave out the method's own error."}, "search": ["the learned potential PET-MAD, with D3's dispersion, relaxed 32 placings, and has a work of separation of 0.84 J/m² for this one", "K₃Sb ends, before relaxing and in one cell of its face, in K, KSb at 1.8 Å", "CuAu ends, before relaxing and in one cell of its face, in CuAu, CuAu at 2.0 Å", "CuAu's (110) is (100) on the fcc-like axes that are often used for it"], "other_endings": [], "bonding": "shortest distance across 2.64 Å (Cu–Sb, the film's atom first); contacts within 1.17 times their covalent radii and 0.7 Å of both atoms' shortest: Cu–Sb 1.6 per nm² at 2.64–2.65 Å, Au–Sb 0.8 per nm² at 2.75 Å, Cu–K 7.9 per nm² at 2.92–3.80 Å, Au–K 9.5 per nm² at 3.03–3.72 Å", "structure": {"cell_A": [[0.0, 10.444, 0.0], [-12.06, 0.0, 0.0], [0.0, 0.0, 50.4]], "symbols": "K K Sb K K K Sb K K K Sb K K K Sb K K K Sb K K K Sb K K K Sb K K K Sb K K K Sb K K K Sb K K K Sb K K K Sb K K K Sb K K K Sb K K K Sb K K K Sb K K K Sb K K K Sb K K K Sb K K K Sb K Cu Au Cu Au Cu Au Cu Au Cu Au Cu Au Cu Au Cu Au Cu Au Cu Au Cu Au Cu Au Cu Au Cu Au Cu Au Cu Au Cu Au Cu Au Cu Au Cu Au Cu Au Cu Au Cu Au Cu Au Cu Au Cu Au Cu Au Cu Au Cu Au Cu Au Cu Au Cu Au Cu Au Cu Au Cu Au Cu Au Cu Au Cu Au Cu Au Cu Au Cu Au Cu Au Cu Au Cu Au Cu Au Cu Au Cu Au Cu Au Cu Au Cu Au Cu Au Cu Au Cu Au Cu Au", "substrate_atoms": 80, "positions_from_the_learned_potential_A": [[-6.03, 3.48, 6.57], [-6.03, 10.44, 8.36], [-3.01, 1.75, 8.3], [-6.04, 3.48, 10.14], [-3.02, 1.74, 11.91], [-6.03, 0.0, 13.7], [-6.03, 3.48, 13.7], [-3.02, 1.74, 15.49], [-6.03, 3.48, 17.26], [-6.03, 0.0, 19.05], [-3.02, 1.74, 19.05], [-6.03, 3.48, 20.83], [-3.02, 1.74, 22.61], [-6.03, 0.0, 24.39], [-6.03, 3.48, 24.39], [-3.02, 1.74, 26.18], [-6.11, 3.17, 27.91], [-6.05, 10.34, 30.65], [-3.03, 1.57, 29.89], [-5.83, 3.24, 31.1], [-9.04, 8.7, 6.57], [-9.04, 5.22, 8.36], [-6.02, 6.97, 8.3], [-9.05, 8.7, 10.14], [-6.03, 6.96, 11.91], [-9.05, 5.22, 13.7], [-9.05, 8.7, 13.7], [-6.03, 6.96, 15.49], [-9.05, 8.7, 17.26], [-9.05, 5.22, 19.05], [-6.03, 6.96, 19.05], [-9.05, 8.7, 20.83], [-6.03, 6.96, 22.61], [-9.05, 5.22, 24.39], [-9.05, 8.7, 24.39], [-6.03, 6.96, 26.18], [-9.4, 8.88, 27.86], [-9.16, 5.12, 30.73], [-5.99, 6.88, 30.98], [-9.17, 8.67, 31.07], [-12.06, 3.48, 6.57], [-12.06, 10.44, 8.36], [-9.04, 1.75, 8.3], [-0.01, 3.48, 10.14], [-9.05, 1.74, 11.91], [0.0, 0.0, 13.7], [0.0, 3.48, 13.7], [-9.05, 1.74, 15.49], [0.0, 3.48, 17.26], [0.0, 0.0, 19.05], [-9.05, 1.74, 19.05], [0.0, 3.48, 20.83], [-9.05, 1.74, 22.61], [0.0, 0.0, 24.39], [0.0, 3.48, 24.39], [-9.05, 1.74, 26.18], [-11.85, 3.58, 27.87], [-12.0, 10.43, 30.64], [-9.03, 1.74, 29.73], [-0.23, 3.41, 31.02], [-3.01, 8.7, 6.57], [-3.01, 5.22, 8.36], [-12.05, 6.97, 8.3], [-3.02, 8.7, 10.14], [0.0, 6.96, 11.91], [-3.02, 5.22, 13.7], [-3.02, 8.7, 13.7], [0.0, 6.96, 15.49], [-3.02, 8.7, 17.26], [-3.02, 5.22, 19.05], [0.0, 6.96, 19.05], [-3.02, 8.7, 20.83], [0.0, 6.96, 22.61], [-3.02, 5.22, 24.39], [-3.02, 8.7, 24.39], [0.0, 6.96, 26.18], [-2.69, 8.86, 27.89], [-2.95, 5.23, 30.45], [-12.02, 6.94, 29.58], [-2.78, 8.66, 31.08], [-7.08, 2.52, 43.73], [-9.09, 4.26, 43.83], [-9.09, 2.52, 41.8], [-7.08, 4.26, 41.74], [-7.08, 2.52, 39.71], [-9.08, 4.26, 39.71], [-9.08, 2.51, 37.77], [-7.06, 4.3, 37.7], [-6.96, 2.52, 35.73], [-9.1, 4.15, 35.76], [-9.1, 2.02, 32.35], [-7.37, 3.99, 33.62], [-3.06, 2.52, 43.73], [-5.07, 4.26, 43.83], [-5.07, 2.52, 41.8], [-3.06, 4.26, 41.74], [-3.06, 2.52, 39.71], [-5.06, 4.26, 39.71], [-5.08, 2.52, 37.62], [-3.07, 4.2, 37.69], [-3.09, 2.54, 35.55], [-5.12, 4.42, 35.61], [-5.01, 2.59, 33.84], [-3.03, 4.39, 33.59], [-11.1, 2.52, 43.73], [-1.05, 4.26, 43.83], [-1.05, 2.52, 41.8], [-11.1, 4.26, 41.74], [-11.1, 2.52, 39.71], [-1.04, 4.26, 39.71], [-1.05, 2.51, 37.68], [-11.11, 4.3, 37.7], [-11.2, 2.48, 35.76], [-1.02, 4.31, 35.67], [-1.14, 2.55, 33.79], [-10.87, 3.96, 33.63], [-7.08, 6.0, 43.73], [-9.09, 7.74, 43.83], [-9.09, 6.0, 41.8], [-7.08, 7.74, 41.74], [-7.08, 6.0, 39.71], [-9.08, 7.74, 39.71], [-9.09, 6.03, 37.66], [-7.08, 7.74, 37.65], [-7.19, 5.99, 35.5], [-9.08, 7.8, 35.61], [-9.17, 5.97, 33.8], [-7.13, 7.8, 33.39], [-3.06, 6.0, 43.73], [-5.07, 7.74, 43.83], [-5.07, 6.0, 41.8], [-3.06, 7.74, 41.74], [-3.06, 6.0, 39.71], [-5.06, 7.74, 39.71], [-5.04, 6.02, 37.71], [-3.06, 7.82, 37.66], [-3.03, 5.97, 35.82], [-5.13, 7.64, 35.61], [-5.31, 5.8, 33.33], [-3.1, 7.36, 33.68], [-11.1, 6.0, 43.73], [-1.05, 7.74, 43.83], [-1.05, 6.0, 41.8], [-11.1, 7.74, 41.74], [-11.1, 6.0, 39.71], [-1.04, 7.74, 39.71], [-1.08, 6.02, 37.7], [-11.09, 7.75, 37.64], [-11.05, 5.99, 35.52], [-1.03, 7.7, 35.62], [-0.81, 5.89, 33.57], [-11.14, 7.86, 33.48], [-7.08, 9.48, 43.73], [-9.09, 0.78, 43.83], [-9.09, 9.48, 41.8], [-7.08, 0.78, 41.74], [-7.08, 9.48, 39.71], [-9.08, 0.78, 39.71], [-9.09, 9.49, 37.65], [-7.06, 0.74, 37.67], [-7.06, 9.49, 35.51], [-9.08, 0.94, 35.68], [-9.1, 9.66, 33.81], [-7.06, 0.92, 33.58], [-3.06, 9.48, 43.73], [-5.07, 0.78, 43.83], [-5.07, 9.48, 41.8], [-3.06, 0.78, 41.74], [-3.06, 9.48, 39.71], [-5.06, 0.78, 39.71], [-5.08, 9.46, 37.64], [-3.07, 0.75, 37.67], [-3.08, 9.44, 35.4], [-5.0, 0.72, 35.61], [-4.99, 9.45, 33.69], [-3.1, 0.95, 32.96], [-11.1, 9.48, 43.73], [-1.05, 0.78, 43.83], [-1.05, 9.48, 41.8], [-11.1, 0.78, 41.74], [-11.1, 9.48, 39.71], [-1.04, 0.78, 39.71], [-1.04, 9.47, 37.66], [-11.11, 0.74, 37.69], [-11.12, 9.53, 35.56], [-1.15, 0.76, 35.65], [-1.15, 9.53, 33.73], [-11.13, 0.92, 33.6]], "relaxed_positions_A": [[-6.03, 3.48, 6.57], [-6.03, 10.44, 8.36], [-3.01, 1.75, 8.3], [-6.04, 3.48, 10.14], [-3.02, 1.74, 11.91], [-6.03, 0.0, 13.7], [-6.03, 3.48, 13.7], [-3.02, 1.74, 15.49], [-6.03, 3.48, 17.26], [-6.03, 0.0, 19.05], [-3.02, 1.74, 19.05], [-6.03, 3.48, 20.83], [-3.02, 1.74, 22.61], [-6.03, 0.0, 24.39], [-6.03, 3.48, 24.39], [-3.02, 1.74, 26.18], [-6.04, 3.06, 27.85], [-6.0, 10.49, 30.72], [-3.03, 1.72, 29.53], [-5.75, 3.35, 31.08], [-9.04, 8.7, 6.57], [-9.04, 5.22, 8.36], [-6.02, 6.97, 8.3], [-9.05, 8.7, 10.14], [-6.03, 6.96, 11.91], [-9.05, 5.22, 13.7], [-9.05, 8.7, 13.7], [-6.03, 6.96, 15.49], [-9.05, 8.7, 17.26], [-9.05, 5.22, 19.05], [-6.03, 6.96, 19.05], [-9.05, 8.7, 20.83], [-6.03, 6.96, 22.61], [-9.05, 5.22, 24.39], [-9.05, 8.7, 24.39], [-6.03, 6.96, 26.18], [-9.39, 8.89, 27.86], [-9.16, 5.18, 30.77], [-5.97, 7.01, 31.14], [-9.2, 8.78, 31.09], [-12.06, 3.48, 6.57], [-12.06, 10.44, 8.36], [-9.04, 1.75, 8.3], [-0.01, 3.48, 10.14], [-9.05, 1.74, 11.91], [0.0, 0.0, 13.7], [0.0, 3.48, 13.7], [-9.05, 1.74, 15.49], [0.0, 3.48, 17.26], [0.0, 0.0, 19.05], [-9.05, 1.74, 19.05], [0.0, 3.48, 20.83], [-9.05, 1.74, 22.61], [0.0, 0.0, 24.39], [0.0, 3.48, 24.39], [-9.05, 1.74, 26.18], [-12.01, 3.54, 27.86], [-12.05, 10.56, 30.63], [-9.02, 1.8, 29.72], [-0.3, 3.48, 31.03], [-3.01, 8.7, 6.57], [-3.01, 5.22, 8.36], [-12.05, 6.97, 8.3], [-3.02, 8.7, 10.14], [0.0, 6.96, 11.91], [-3.02, 5.22, 13.7], [-3.02, 8.7, 13.7], [0.0, 6.96, 15.49], [-3.02, 8.7, 17.26], [-3.02, 5.22, 19.05], [0.0, 6.96, 19.05], [-3.02, 8.7, 20.83], [0.0, 6.96, 22.61], [-3.02, 5.22, 24.39], [-3.02, 8.7, 24.39], [0.0, 6.96, 26.18], [-2.64, 8.94, 27.84], [-2.95, 5.37, 30.52], [-12.04, 7.03, 29.58], [-2.8, 8.93, 31.13], [-7.07, 2.5, 43.8], [-9.08, 4.24, 43.9], [-9.08, 2.5, 41.86], [-7.07, 4.24, 41.81], [-7.07, 2.5, 39.78], [-9.08, 4.24, 39.78], [-9.07, 2.5, 37.83], [-7.05, 4.3, 37.75], [-6.96, 2.51, 35.8], [-9.1, 4.12, 35.81], [-9.09, 2.04, 32.34], [-7.41, 3.88, 33.62], [-3.05, 2.5, 43.8], [-5.06, 4.24, 43.9], [-5.06, 2.5, 41.86], [-3.05, 4.24, 41.81], [-3.05, 2.5, 39.78], [-5.06, 4.24, 39.78], [-5.07, 2.5, 37.66], [-3.06, 4.18, 37.75], [-3.1, 2.54, 35.65], [-5.11, 4.41, 35.67], [-5.04, 2.57, 33.89], [-3.05, 4.36, 33.66], [-11.09, 2.5, 43.8], [-1.04, 4.24, 43.9], [-1.04, 2.5, 41.86], [-11.09, 4.24, 41.81], [-11.09, 2.5, 39.78], [-1.04, 4.24, 39.78], [-1.05, 2.48, 37.73], [-11.11, 4.28, 37.76], [-11.19, 2.48, 35.82], [-1.02, 4.29, 35.73], [-1.12, 2.54, 33.84], [-10.86, 3.91, 33.65], [-7.07, 5.98, 43.8], [-9.08, 7.72, 43.9], [-9.08, 5.98, 41.86], [-7.07, 7.72, 41.81], [-7.07, 5.98, 39.78], [-9.08, 7.72, 39.78], [-9.09, 6.0, 37.71], [-7.08, 7.7, 37.7], [-7.19, 5.94, 35.51], [-9.08, 7.75, 35.67], [-9.15, 5.91, 33.84], [-7.21, 7.8, 33.47], [-3.05, 5.98, 43.8], [-5.06, 7.72, 43.9], [-5.06, 5.98, 41.86], [-3.05, 7.72, 41.81], [-3.05, 5.98, 39.78], [-5.06, 7.72, 39.78], [-5.01, 6.01, 37.78], [-3.06, 7.81, 37.71], [-3.03, 5.96, 35.86], [-5.14, 7.58, 35.64], [-5.34, 5.79, 33.4], [-3.09, 7.32, 33.68], [-11.09, 5.98, 43.8], [-1.04, 7.72, 43.9], [-1.04, 5.98, 41.86], [-11.09, 7.72, 41.81], [-11.09, 5.98, 39.78], [-1.04, 7.72, 39.78], [-1.09, 6.0, 37.76], [-11.08, 7.72, 37.69], [-11.04, 5.94, 35.57], [-1.02, 7.66, 35.67], [-0.81, 5.86, 33.63], [-11.1, 7.8, 33.55], [-7.07, 9.46, 43.8], [-9.08, 0.76, 43.9], [-9.08, 9.46, 41.86], [-7.07, 0.76, 41.81], [-7.07, 9.46, 39.78], [-9.08, 0.76, 39.78], [-9.08, 9.46, 37.71], [-7.05, 0.72, 37.73], [-7.08, 9.47, 35.58], [-9.08, 0.92, 35.75], [-9.12, 9.64, 33.88], [-7.1, 0.92, 33.65], [-3.05, 9.46, 43.8], [-5.06, 0.76, 43.9], [-5.06, 9.46, 41.86], [-3.05, 0.76, 41.81], [-3.05, 9.46, 39.78], [-5.06, 0.76, 39.78], [-5.09, 9.42, 37.7], [-3.08, 0.72, 37.72], [-3.08, 9.36, 35.47], [-5.04, 0.67, 35.67], [-5.04, 9.37, 33.74], [-3.09, 0.8, 33.51], [-11.09, 9.46, 43.8], [-1.04, 0.76, 43.9], [-1.04, 9.46, 41.86], [-11.09, 0.76, 41.81], [-11.09, 9.46, 39.78], [-1.04, 0.76, 39.78], [-1.03, 9.44, 37.7], [-11.1, 0.72, 37.75], [-11.1, 9.51, 35.62], [-1.12, 0.74, 35.72], [-1.06, 9.47, 33.8], [-11.1, 0.92, 33.65]], "largest_force_eV_per_A": 0.059}, "notes_on_the_results": {"known_limit": "Against measurements of liquid metals on crystals with a gap, this method's works of separation did worse than predicting no change. They are those of ideal, clean faces, and can be many times the measured ones, above all on diamond, SiC and nitrides. ", "warnings": ["The Fermi level has reached r²SCAN's own conduction band, whose carriers hold it back, so the barriers are less sure. The edges are read just behind the relaxed atoms.", "A negative barrier's size isn't reliable, since the edges were corrected after the charge had settled, and the k-mesh misses the band's extremum. It means that there is little or no barrier, and that the other is about the gap.", "The joined cell has rearranged, moving an atom of Sb in K₃Sb by 1.4 Å and an atom of Cu in CuAu by 1.4 Å, and another search could end elsewhere.", "The calculated cell of CuAu differs in shape from its measured one by over 5%, so the fit and the strains may not be the real crystal's."]}, "run_times": ["structure search with the learned potential PET-MAD and D3 (188 atoms): 387 s on 16 vCPUs (AMD EPYC).", "r²SCAN+rVV10 potentials and edges of a bulk crystal in our DFT code (8 atoms): 6 s on 16 vCPUs (AMD EPYC).", "HSE06 band edges of a bulk crystal in our DFT code (8 atoms): 23 s on 16 vCPUs (Intel Xeon).", "r²SCAN+rVV10 relaxation of a slab in our DFT code, 3 runs (80 to 188 atoms): 82 to 2,320 s each on 16 vCPUs (Intel Xeon).", "r²SCAN+rVV10 single point of a slab in our DFT code (188 atoms): 667 s on 60 vCPUs (Intel Xeon).", "r²SCAN+rVV10 single point of a slab in our DFT code, 2 runs (80 to 108 atoms): 270 to 382 s each on 16 vCPUs (Intel Xeon)."]}